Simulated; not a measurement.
{"property": "formation energy and charge levels of a defect in a 2D semiconductor or insulator", "host": "monolayer MoS₂ (2H)", "formula": "MoS2", "defect": "F on a site of S beside F on a site of S across the layer", "symbol": "F_S–F_S(across)", "series": ["Atoms on a site of S, beside another of the same across the layer, in monolayer MoS₂, with what is put in changing", "Monolayers with F on the site of an anion beside F on the site of an anion across the layer, with the host changing"], "method": "Plane-wave PAW DFT in our DFT code, on a free-standing monolayer that repeats only in its plane, with no symmetry and no vibrations. r²SCAN+rVV10 made 76 rough relaxations in a cell of 48 sites at one k-point, from different sites, remade bonds, random moves and net spins, and from the lowest neutral shapes among 120 relaxations in a learned potential. The search had no starts from the learned potential PET-MAD. In 3,051 other cases its starts gave a neutral form over 0.1 eV (4% of a typical gap) below the other first starts' in 1.0%, and such a form of another defect in 2.4%. That test covered only neutral states. r²SCAN+rVV10 relaxed the lowest few at each charge in the main cell of 108 sites at Γ, and HSE06, which has no dispersion here, relaxed the lowest few of those, and each charge's shape at the next. r²SCAN+rVV10 also tried HSE06's lowest. rev-vdW-DF2 relaxed only r²SCAN+rVV10's lowest, or failing that HSE06's. Each of these three functionals has its own lattice, which is held. Forces were brought under 0.025 eV/Å. The charges from −2 to +2 were tried. The screened hybrid is a single point on HSE06's structure. It is r²SCAN with a share of exact exchange that follows the sheet's calculated screening, from 6% at short range to 100% at long range. Spin–orbit coupling is only in the values that name it, which are single points with any moment along the normal. Each listed charge's lowest state in the main cell was tested by our DFT code's search for lower electronic states. A charged cell is corrected to a lone defect by our own form of the dielectric-slab correction (after Komsa and others, Phys. Rev. X 4, 031044), with r²SCAN+rVV10's static polarisabilities and the far atoms' potentials. The large cell has 243 sites.", "lab_check_and_known_error": "This kind missed its lab check for levels, sites and ionisation energies, and passed it for the type of doping. The levels were measured by tunnelling in Mo and W dichalcogenides on substrates, while these sheets are free, and are themselves uncertain by 0.1 to 0.35 eV. With spin–orbit shifts added, HSE06's one-electron levels missed 21 measured depths by 0.30 eV on average (14% of the gap, against a mark of 10%), mostly by being shallower, and ordered 87% of clearly different pairs rightly. Its charge transition levels missed 12 by 0.29 eV (15%), the screened hybrid's by 0.27 (14%), and both ordered only 55% rightly. HSE06 had the measured type of doping in 24 of 26 cases, and the site, shape or spin in 10 of 14, some of them measured on thicker crystals, and two hosts' ionisation energies missed by 3% on average. Before doubtful measurements were set aside those were 25 of 29, 10 of 15 and, for three hosts, 6%. No formation energy was checked against a measurement. In r²SCAN+rVV10, and mostly in Mo and W dichalcogenides, a cell about twice as large moved formation energies and levels by 0.02 eV on average (under 1% of the mean energy or gap), though a shallow carrier's can move by 0.2. In that functional VASP repeated 49 formation energies to 0.02 eV on average (0.7% of their mean size), and 99 levels to under 0.01 eV (0.3% of the gap). In 59 cases from across this kind, a search with three times the starts found an HSE06 state that was over 0.1 eV lower (4% of a typical gap) at 10 of 195 charges, by up to 0.85 eV, though at none in a Mo or W dichalcogenide.", "definitions": "A defect counts as named while its guests stay near their sites and no other atom leaves its own by most of a bond. Other defects of the same atoms, such as swaps, weren't searched in full. Charge transition levels are thermodynamic, between the lowest shapes and spins found at each charge, and include the weakly screened energy of charging a sheet in vacuum. Of the band gaps, only the screened hybrid's and G₀W₀'s have that energy too, so a level just beyond another method's edge (a negative depth) can be inside a free sheet's gap. The screened hybrid's depths can be a few tenths of an eV too large, as its gap is mostly wider than G₀W₀'s and lacks spin–orbit coupling. A substrate or a dielectric would narrow the gap, and make donors and acceptors shallower. A carrier spreads over the cell if its mean weight on the outer half of the atoms is over 60% of that on all. A charge that is only such a carrier isn't counted, and a method that doesn't hold a charge has no value for its levels. A defect that is positive at mid-gap acts as a donor, and one that is negative as an acceptor, while a neutral one may still be a deep trap. There two charges are given where a level lies within 0.1 eV, and a neutral defect's spread carrier counts as given up. The screening length is 2π times the in-plane polarisability. One-electron levels are Kohn–Sham eigenvalues above that method's valence band, aligned by the far atoms with no charge correction. They're among the ten bands on either side of the last filled one, less those that spread over the cell. Without spin or spin–orbit coupling each holds two electrons. HSE06's solid reservoirs have r²SCAN+rVV10's cells, which are scaled to its own minimum unless they hold layers, chains or molecules. In a limit that is rich in one of the host's elements, the monolayer sets the other's, and no further compound is considered. A method in which the monolayer is unstable against its elements has no such limits. Heights count from the bent sheet, and nearest atoms are in Å from the defect's middle, with z along the normal. Moments are Hirshfeld's. A small v is a vacancy.", "notes": ["At the charge -2, HSE06 didn't hold a further electron at the defect.", "In HSE06 the charge -1 is stable over less than 0.15 eV, which is within the method's error."], "host_values": {"lattice_constants_Å": {"HSE06": [3.15], "r²SCAN+rVV10": [3.172], "rev-vdW-DF2": [3.17]}, "bonds_in_HSE06_Å": {"Mo–S": [2.39]}, "band_gap_eV": {"HSE06": 2.22, "screened hybrid": 2.75, "r²SCAN+rVV10": 1.77, "rev-vdW-DF2": 1.73, "r²SCAN+rVV10 with spin–orbit coupling": 1.73, "G₀W₀ from r²SCAN, on HSE06's structure": 2.49}, "valence_band_from_the_vacuum_eV": {"HSE06": -6.38, "screened hybrid": -6.66, "r²SCAN+rVV10": -6.16, "rev-vdW-DF2": -6.16, "r²SCAN+rVV10 with spin–orbit coupling": -6.12}, "static_screening_length_in_r²SCAN+rVV10_Å": 42.2, "formation_energy_eV_per_formula_unit": {"HSE06": -2.92, "r²SCAN+rVV10": -2.78, "rev-vdW-DF2": -2.68}}, "formation_energy_when_neutral_eV": {"from F₂ gas and α-S": {"HSE06": -0.82, "r²SCAN+rVV10": -1.44, "rev-vdW-DF2": -0.94, "r²SCAN+rVV10 in the large cell": -1.42}, "on the two limits": "They are lower bounds, since a guest's own compounds with the host's elements may form first, which can raise them by several eV.", "Mo-rich, with F from F₂ gas": {"HSE06": -3.75, "r²SCAN+rVV10": -4.22, "rev-vdW-DF2": -3.62}, "S-rich, with F from F₂ gas": {"HSE06": -0.82, "r²SCAN+rVV10": -1.44, "rev-vdW-DF2": -0.94}}, "energy_to_part_it_into_its_two_neutral_defects_eV": {"HSE06": 0.14, "r²SCAN+rVV10": 0.15, "rev-vdW-DF2": 0.15}, "charge_with_the_Fermi_level_at_mid_gap": {"HSE06": "+1 or 0", "screened hybrid": "+1 or 0", "r²SCAN+rVV10": "+1 or 0", "rev-vdW-DF2": "+1 or 0"}, "charges_stable_within_the_gap": {"HSE06": [2, 1, 0, -1], "screened hybrid": [2, 1, 0, -1]}, "charge_transition_levels": [{"transition": "(+2/+1)", "from_the_vacuum_eV": {"HSE06": -6.17, "screened hybrid": -6.12, "r²SCAN+rVV10": -6.13, "rev-vdW-DF2": -6.17, "r²SCAN+rVV10 with spin–orbit coupling": -6.14, "r²SCAN+rVV10 in the large cell": -6.15}, "above_the_valence_band_eV": {"HSE06": 0.21, "screened hybrid": 0.54, "r²SCAN+rVV10": 0.03, "rev-vdW-DF2": -0.01, "r²SCAN+rVV10 with spin–orbit coupling": -0.01, "r²SCAN+rVV10 in the large cell": 0.01}, "below_the_conduction_band_eV": {"HSE06": 2.02, "screened hybrid": 2.21, "r²SCAN+rVV10": 1.74, "rev-vdW-DF2": 1.74, "r²SCAN+rVV10 with spin–orbit coupling": 1.74, "r²SCAN+rVV10 in the large cell": 1.75}}, {"transition": "(+1/0)", "from_the_vacuum_eV": {"HSE06": -5.27, "screened hybrid": -5.23, "r²SCAN+rVV10": -5.25, "rev-vdW-DF2": -5.21, "r²SCAN+rVV10 with spin–orbit coupling": -5.25, "r²SCAN+rVV10 in the large cell": -5.23}, "above_the_valence_band_eV": {"HSE06": 1.1, "screened hybrid": 1.43, "r²SCAN+rVV10": 0.91, "rev-vdW-DF2": 0.95, "r²SCAN+rVV10 with spin–orbit coupling": 0.88, "r²SCAN+rVV10 in the large cell": 0.93}, "below_the_conduction_band_eV": {"HSE06": 1.12, "screened hybrid": 1.32, "r²SCAN+rVV10": 0.85, "rev-vdW-DF2": 0.78, "r²SCAN+rVV10 with spin–orbit coupling": 0.85, "r²SCAN+rVV10 in the large cell": 0.84}}, {"transition": "(0/-1)", "from_the_vacuum_eV": {"HSE06": -4.24, "screened hybrid": -4.21, "r²SCAN+rVV10": -4.29, "rev-vdW-DF2": -4.33, "r²SCAN+rVV10 with spin–orbit coupling": -4.29, "r²SCAN+rVV10 in the large cell": -4.26}, "above_the_valence_band_eV": {"HSE06": 2.14, "screened hybrid": 2.45, "r²SCAN+rVV10": 1.87, "rev-vdW-DF2": 1.83, "r²SCAN+rVV10 with spin–orbit coupling": 1.83, "r²SCAN+rVV10 in the large cell": 1.9}, "below_the_conduction_band_eV": {"HSE06": 0.08, "screened hybrid": 0.31, "r²SCAN+rVV10": -0.1, "rev-vdW-DF2": -0.1, "r²SCAN+rVV10 with spin–orbit coupling": -0.1, "r²SCAN+rVV10 in the large cell": -0.13}}], "agreement_of_the_methods": "HSE06, r²SCAN+rVV10 and rev-vdW-DF2 agree on the sign of the formation energy from the elements, and span 0.62 eV, or 43% of the largest. HSE06, screened hybrid, r²SCAN+rVV10 and rev-vdW-DF2 agree on its charge at mid-gap, though a level lies close to there. From the vacuum, the 4 functionals' (+2/+1) levels span 0.05 eV, or 2% of HSE06's gap. From the vacuum, the 4 functionals' (+1/0) levels span 0.06 eV, or 3% of HSE06's gap. From the vacuum, the 4 functionals' (0/-1) levels span 0.12 eV, or 5% of HSE06's gap.", "states": [{"charge": 2, "method": "HSE06", "net_spin_μB": 0, "structure": "One F lies 0.35 Å inwards from a site of S, with 3 Mo at 2.17 Å. One F lies 0.35 Å inwards from a site of S, with 3 Mo at 2.17 Å. The two sites are 3.10 Å apart, one above the other. The F and the other F are 2.39 Å apart.", "Bader_charges_e": ["F -0.72", "F -0.72"], "one_electron_levels_in_the_gap_eV": {"HSE06": ["1.63 (×2): empty, 70% on Mo, 26% on S", "1.85: empty, 60% on Mo, 28% on S, 12% on F", "2.19: empty, 64% on Mo, 27% on S, 9% on F"], "r²SCAN+rVV10 with spin–orbit coupling": ["1.09 (×2): empty", "1.14 (×2): empty", "1.22 (×2): empty", "1.60 (×2): empty"]}, "charge_correction_eV": 3.0, "nearest_atoms": ["F 0.00 0.00 1.20", "F 0.00 0.00 -1.19", "Mo 0.00 -1.81 0.00", "Mo -1.57 0.90 0.00", "Mo 1.57 0.90 0.00", "S 1.58 2.68 -1.55", "S -1.53 -2.71 1.55", "S -1.58 2.68 1.55", "S -1.58 2.68 -1.55", "S 1.53 -2.71 -1.55", "S 1.58 2.68 1.55", "S -3.12 0.03 1.55", "S -1.53 -2.71 -1.55", "S 1.53 -2.71 1.55", "S 3.12 0.03 1.55", "S 3.12 0.03 -1.55", "S -3.12 0.03 -1.55"]}, {"charge": 1, "method": "HSE06", "net_spin_μB": 1, "structure": "One F lies 0.35 Å inwards from a site of S, with 3 Mo at 2.17 (×2) and 2.20 Å. One F lies 0.35 Å inwards from a site of S, with 3 Mo at 2.17 (×2) and 2.20 Å. The two sites are 3.10 Å apart, one above the other. The F and the other F are 2.40 Å apart.", "largest_moments_μB": ["Mo 0.48", "Mo 0.48", "Mo -0.16", "Mo 0.05"], "Bader_charges_e": ["F -0.73", "F -0.73"], "one_electron_levels_in_the_gap_eV": {"HSE06": ["0.82: up, filled, 68% on Mo, 27% on S, 5% on F", "1.83: up, empty, 74% on Mo, 23% on S", "2.00: up, empty, 61% on Mo, 27% on S, 12% on F", "1.94: down, empty, 75% on Mo, 22% on S", "2.13 (×2): down, empty, 68% on Mo, 25% on S, 7% on F"], "r²SCAN+rVV10 with spin–orbit coupling": ["0.89: filled", "1.29: empty", "1.41 (×2): empty", "1.51: empty", "1.57: empty", "1.69: empty"]}, "charge_correction_eV": 0.75, "nearest_atoms": ["F -0.01 0.00 1.20", "F 0.01 0.00 -1.20", "Mo 0.00 -1.80 0.00", "Mo 1.62 0.85 0.00", "Mo -1.62 0.85 0.00", "S 1.54 -2.72 1.55", "S 1.54 -2.72 -1.55", "S -1.54 -2.72 -1.55", "S -1.54 -2.72 1.55", "S 1.58 2.67 -1.54", "S -1.58 2.67 1.54", "S -1.58 2.67 -1.54", "S 1.58 2.67 1.54", "S 3.14 -0.01 1.57", "S -3.14 0.00 -1.56", "S 3.15 -0.01 -1.57", "S -3.15 -0.01 1.57"], "next_states_found": [{"higher_by_eV": {"HSE06": 0.01}, "net_spin_μB": 1, "structure": "One F lies 0.39 Å inwards from a site of S, with 3 Mo at 2.13 and 2.18 (×2) Å. One F lies 0.28 Å inwards and 0.20 Å sideways from a site of S, with 3 Mo at 2.12 (×2) and 2.48 Å. The two sites are 3.10 Å apart, one above the other. The F and the other F are 2.44 Å apart."}]}, {"charge": 0, "method": "HSE06", "net_spin_μB": 2, "structure": "One F lies 0.39 Å inwards from a site of S, with 3 Mo at 2.14 and 2.21 (×2) Å. One F lies 0.28 Å inwards and 0.26 Å sideways from a site of S, with 2 Mo at 2.12 Å. From it, that site's other neighbours are 1 Mo at 2.54 Å. The two sites are 3.10 Å apart, one above the other. The F and the other F are 2.45 Å apart.", "largest_moments_μB": ["Mo 0.82", "Mo 0.56", "Mo 0.56", "Mo -0.18", "F 0.07", "Mo -0.06", "Mo -0.06"], "Bader_charges_e": ["F -0.74", "F -0.75"], "one_electron_levels_in_the_gap_eV": {"HSE06": ["0.72: up, filled, 64% on Mo, 27% on S, 9% on F", "1.00: up, filled, 69% on Mo, 26% on S, 5% on F"], "r²SCAN+rVV10 with spin–orbit coupling": ["0.97: filled", "1.15: filled", "1.56: empty"]}, "nearest_atoms": ["F -0.12 0.07 1.16", "F 0.12 -0.07 -1.27", "Mo 1.47 1.01 -0.04", "Mo -0.15 -1.78 -0.04", "Mo -1.73 1.00 0.10", "S 1.45 -2.67 -1.56", "S 3.04 0.08 -1.56", "S -1.69 2.73 -1.52", "S -3.21 0.10 -1.52", "S 1.43 -2.64 1.52", "S 3.01 0.08 1.52", "S 1.48 2.77 1.54", "S -1.66 -2.66 1.54", "S 1.47 2.79 -1.58", "S -1.68 -2.66 -1.58", "S -1.66 2.81 1.60", "S -3.27 0.03 1.60", "Mo 3.03 -1.75 -0.01"], "next_states_found": [{"higher_by_eV": {"HSE06": 0.05}, "net_spin_μB": 0, "structure": "One F lies 0.40 Å inwards from a site of S, with 3 Mo at 2.15 and 2.20 (×2) Å. One F lies 0.27 Å inwards and 0.29 Å sideways from a site of S, with 2 Mo at 2.12 Å. From it, that site's other neighbours are 1 Mo at 2.57 Å. The two sites are 3.10 Å apart, one above the other. The F and the other F are 2.45 Å apart. Its moments are opposed (a broken-symmetry state), so this isn't a true gap between multiplets."}]}, {"charge": -1, "method": "HSE06", "net_spin_μB": 3, "structure": "One F lies 0.34 Å inwards and 0.21 Å sideways from a site of S, with 3 Mo at 2.14 (×2) and 2.49 Å. One F lies 0.34 Å inwards and 0.21 Å sideways from a site of S, with 3 Mo at 2.13 (×2) and 2.50 Å. The two sites are 3.10 Å apart, one above the other. The F and the other F are 2.42 Å apart.", "largest_moments_μB": ["Mo 1.50", "Mo 0.66", "Mo 0.65", "Mo -0.20", "Mo -0.12", "Mo -0.11", "F 0.08"], "Bader_charges_e": ["F -0.75", "F -0.75"], "one_electron_levels_in_the_gap_eV": {"HSE06": ["0.93: up, filled, 61% on Mo, 30% on S, 9% on F", "1.15: up, filled, 70% on Mo, 25% on S, 5% on F", "1.24: up, filled, 70% on Mo, 23% on S, 6% on F", "0.07: down, filled, 62% on Mo, 36% on S", "0.20: down, filled, 71% on Mo, 26% on S"], "r²SCAN+rVV10 with spin–orbit coupling": ["0.10 (×2): filled", "1.27 (×2): filled", "1.35: filled"]}, "charge_correction_eV": 0.75, "nearest_atoms": ["F 0.00 0.00 1.21", "F 0.00 0.00 -1.21", "Mo -1.42 1.04 0.00", "Mo 0.22 -1.75 0.00", "Mo 1.91 1.06 0.00", "S -1.37 -2.62 -1.54", "S -2.96 0.11 -1.54", "S -1.37 -2.62 1.54", "S -2.96 0.11 1.55", "S 1.76 -2.63 -1.56", "S 1.76 -2.63 1.56", "S -1.39 2.81 -1.56", "S -1.40 2.81 1.56", "S 1.75 2.83 -1.57", "S 1.75 2.83 1.57", "S 3.36 0.07 -1.58", "S 3.36 0.07 1.58", "Mo -2.97 -1.72 0.00"], "next_states_found": [{"higher_by_eV": {"HSE06": 0.06}, "net_spin_μB": 1, "structure": "One F lies 0.27 Å inwards and 0.31 Å sideways from a site of S, with 2 Mo at 2.08 and 2.10 Å. From it, that site's other neighbours are 1 Mo at 2.69 Å. One F lies 0.34 Å inwards and 0.26 Å sideways from a site of S, with 3 Mo at 2.07, 2.18 and 2.53 Å. The two sites are 3.10 Å apart, one above the other. The F and the other F are 2.55 Å apart. Its moments are opposed (a broken-symmetry state), so this isn't a true gap between multiplets."}]}], "lowest_neutral_shapes_of_the_search": [{"method": "r²SCAN+rVV10, roughly, in the small cell", "above_the_lowest_eV": 0.0, "net_spin_μB": 2, "structure": "One F lies 0.38 Å inwards and 0.06 Å sideways from a site of S, with 3 Mo at 2.15, 2.20 and 2.26 Å. One F lies 0.31 Å inwards and 0.21 Å sideways from a site of S, with 3 Mo at 2.13, 2.15 and 2.47 Å. The two sites are 3.12 Å apart, one above the other. The F and the other F are 2.44 Å apart."}, {"method": "r²SCAN+rVV10, roughly, in the small cell", "above_the_lowest_eV": 0.47, "net_spin_μB": 0, "structure": "One F lies on a site of S, with 3 Mo at 2.25 Å. One F lies on a site of S, with 3 Mo at 2.25 (×2) and 2.26 Å. The two sites are 3.12 Å apart, one above the other. The F and the other F are 3.09 Å apart."}], "run_times": ["r²SCAN+rVV10 single point in our DFT code (48 atoms): 16 s on 4 vCPUs (AMD EPYC).", "r²SCAN+rVV10 rough relaxations of the search, up to eight in turn, in our DFT code, 18 runs (48 atoms): 33 to 1,510 s each on 4 vCPUs (AMD EPYC 9755).", "relaxations with a learned potential, and not DFT (48 atoms): 5 s on one shared H100.", "r²SCAN+rVV10 single point in our DFT code, 6 runs (108 atoms): 28 to 164 s each on 16 vCPUs (AMD EPYC, AMD EPYC 9755).", "r²SCAN+rVV10 relaxation in our DFT code, 10 runs (108 atoms): 95 to 668 s each on 16 vCPUs (AMD EPYC 9755).", "HSE06 single point in our DFT code (108 atoms): 13 s on one H200.", "HSE06 relaxation in our DFT code, 14 runs (108 atoms): 11 to 33 s each on one H100.", "HSE06 search for a lower electronic state in our DFT code, 5 runs (108 atoms): 48 to 59 s each on one H100.", "r²SCAN+rVV10 search for a lower electronic state in our DFT code, 6 runs (108 atoms): 440 to 1,774 s each on 16 vCPUs (AMD EPYC 9755, Intel Xeon 6975P-C).", "screened hybrid single point in our DFT code (108 atoms): 24 s on one H200.", "screened hybrid single point with a search for a lower electronic state in our DFT code, 4 runs (108 atoms): 50 to 137 s each on one H100.", "rev-vdW-DF2 single point in our DFT code (108 atoms): 30 s on 16 vCPUs (AMD EPYC).", "rev-vdW-DF2 relaxation with a search for a lower electronic state in our DFT code, 4 runs (108 atoms): 100 to 577 s each on 16 vCPUs (AMD EPYC 9755).", "r²SCAN+rVV10 spin–orbit single point in our DFT code (108 atoms): 11 s on one H200.", "r²SCAN+rVV10 spin–orbit single point with a search for a lower electronic state in our DFT code, 4 runs (108 atoms): 19 to 46 s each on one H100.", "r²SCAN+rVV10 single point in our DFT code (243 atoms): 13 s on one H100.", "r²SCAN+rVV10 relaxation in our DFT code, 4 runs (243 atoms): 15 to 37 s each on one H100."]}